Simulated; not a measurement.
{"formula": "CeRu4Sb12", "space_group": "Im-3", "property": "a calculation that gave no result", "of": "relaxed structure and ground state", "method": {"name": "OFR2", "program": "VASP 6.6.1", "in_general": "The crystal is relaxed with density functional theory in VASP, a plane-wave PAW code, using OFR2, a meta-GGA functional that takes the density's Laplacian in place of the orbitals' kinetic energy, with spin. DFT starts from a learned potential's guess (PET-MAD or PET-OMat) where that lies near the starting structure, and from the starting structure too where the guess goes far. A few collinear magnetic orders are tried wherever a moment survives, and the relaxation keeps the starting symmetry unless such an order lowers it. All this is at 0 K, for perfectly ordered crystals, without zero-point energy, spin–orbit coupling, a Hubbard U or long-range dispersion forces. VASP gives the energies, forces and stresses, and our own optimiser moves the atoms and the cell, with the stress corrected for the finite cutoff. In our tests 14 of 17 magnets with up to four atoms gave a result, for 4 to 38 core-hours each, and most larger ones hadn't after three hours on 16 CPUs. Its stress missed its energy's slope by enough to move the volumes of elemental H, Mn and Fe by 4 to 5%, and its forces on Zr were noisy by up to 0.08 eV/Å. Two elements that it doesn't take here converged in it to energies that seem too low by over 0.1 eV per atom, and a compound could do the same."}, "notes": ["Its times may leave out other runs that it had begun."], "structure": {"relaxed_in": null, "starting_structure": "a calculated one from the Materials Project", "before_relaxation": {"space_group": "Im-3", "cell": {"a": 9.377}, "sites": [["Ce", "2a", 0, 0, 0], ["Ru", "8c", 0.25, 0.25, 0.25], ["Sb", "24g", 0, 0.158, 0.3383]]}}, "notes_on_the_results": {"notes": ["The electrons did not reach self-consistency."]}, "run_times": {"this_calculation": ["VASP, OFR2 single point (17 atoms, 3×3×3 k-mesh, spin-polarised, light settings): 80 min on 4 vCPUs (AMD EPYC).", "The learned potential PET-OMat, finite-difference Hessian to precondition DFT's relaxation (17 atoms): 7 s on 4 vCPUs (Intel Xeon).", "VASP, OFR2 relaxation, with its SCF unconverged, 2 runs (17 atoms, 4×4×4 k-mesh, spin-polarised): 1.9 to 5.4 h each on 16 vCPUs.", "VASP, check of an input that wasn't run, unfinished: 2 s on 16 vCPUs (AMD EPYC).", "Together these used 121 vCPU-hours."]}}